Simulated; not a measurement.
{"material": "amorphous Ca₀.₆Er₀.₄O₁.₀₃N₀.₁₁ on 4H-SiC", "family": "amorphous insulators on GaN and silicon carbide", "design": {"channel": "4H-SiC", "host": "Ca", "guest": "Er", "share": 0.4, "nitrogen": 0.1}, "what": "one periodic stack of amorphous Ca₀.₆Er₀.₄O₁.₀₃N₀.₁₁ and 4H-SiC(0001), with two interfaces", "formula": "Ca27Er18C120H24N6O57Si120", "method": "Quenched from the melt with the learned potential PET-MAD, and partly relaxed in r²SCAN (our DFT code) with the channel's inner planes held. The barriers use this stack's line-up, HSE06 edges for the channel, and dielectric-dependent PBE0 edges for the vibrating glass. The channel is two mirrored halves, whose backs are capped with hydrogen and face each other across a gap.", "check_against_measurements": {"summary": "Barriers for holes were compared with 18 photoemission values from three groups, mostly of simple oxides on GaN. A change of insulator within one group's values was 0.63 eV off, against 1.03 eV for predicting no change, but among the metal oxides alone it was hardly better than predicting no change. Barriers for electrons failed the same check (1.6 eV off, no better than no change), and oxynitrides, the interface's own dipole and the other properties are unchecked.", "properties": {"barrier for holes": {"bar": "missed, with an error in a change of 0.63 eV, where 0.5 was allowed and predicting no change gives 1.03", "least_change_taken_as_resolved": "0.65 eV"}}, "failed": {"barrier for electrons": "an error in a change of 1.63 eV, against a bar of 0.50 and 1.60 for predicting no change"}}, "known_limit": "Against 12 measured cases on GaN and SiC, ten of this method's conduction edges were within about 0.8 eV, as often high as low. MgO's was about 3 eV too low, and that of an oxide of Al and Ti 1.5 eV too high. So a change in the barrier for electrons between insulators was no better than predicting none. Where our DFT code holds a lanthanide's 4f shell in the core, it uses pslibrary's PAW files with an added f projector. That projector was set by agreement with VASP, so a repeat in VASP isn't wholly independent.", "caveats": ["The learned potential treated Er as Y. DFT has Er with its 4f shell in the core, so the edges leave out any 4f levels.", "By our own rule, a cell is partly crystallised if its cations' strongest Bragg peak is over half a perfect crystal's. Glassy ones have 0.15 to 0.4 of it, and some lie between.", "The hybrid's gaps of these glasses can miss those of real films by about 2 eV either way. Silica's is 9.9 eV against a measured 8.9 (Afanas'ev and Stesmans, 2000), and MgO's barriers on GaN are 2.3 eV for holes and 0.1 for electrons, against a measured 1.2 and 2.8 (Supardan and colleagues, 2019)."], "quench_ps": 13.8, "partly_crystallised": false, "strongest_bragg_peak_of_the_cations": 0.351, "barriers_ev": {"electrons": -0.668, "holes": 1.257}, "r2scan_gap_at_one_k_point_ev": 0.673, "largest_force_left_ev_angstrom": 0.036, "structure_from_learned_potential": {"lattice_angstrom": [[9.228, 5.328, 0.0], [-9.228, 5.328, 0.0], [0.0, 0.0, 51.599]], "sites_fractional": [["Si", 0.9991, 0.4993, 0.5247], ["Si", 0.1686, 0.841, 0.5307], ["Si", 0.993, 0.0053, 0.5324], ["Si", 0.1764, 0.3426, 0.5317], ["Si", 0.3277, 0.6758, 0.5334], ["Si", 0.3265, 0.1618, 0.5313], ["Si", 0.5006, 0.4976, 0.5312], ["Si", 0.6526, 0.8182, 0.5347], ["Si", 0.5069, 0.0069, 0.5312], ["Si", 0.6627, 0.3351, 0.5319], ["Si", 0.8451, 0.6704, 0.5312], ["Si", 0.833, 0.1676, 0.5324], ["C", 0.1626, 0.6701, 0.5182], ["C", 0.3365, 0.0017, 0.5186], ["C", 0.1635, 0.1693, 0.5193], ["C", 0.3379, 0.5096, 0.5194], ["C", 0.4971, 0.8347, 0.5196], ["C", 0.4955, 0.3297, 0.5188], ["C", 0.6711, 0.6632, 0.5198], ["C", 0.824, 0.9964, 0.5202], ["C", 0.6712, 0.1734, 0.519], ["C", 0.8314, 0.4987, 0.5182], ["C", 0.0025, 0.8417, 0.519], ["C", 0.003, 0.3331, 0.5193], ["Si", 0.1671, 0.668, 0.4816], ["Si", 0.3341, 0.0004, 0.4824], ["Si", 0.1661, 0.1671, 0.4828], ["Si", 0.3349, 0.5023, 0.4829], ["Si", 0.4999, 0.8333, 0.4832], ["Si", 0.4988, 0.3322, 0.4825], ["Si", 0.6676, 0.6667, 0.4831], ["Si", 0.8305, 0.9984, 0.4834], ["Si", 0.6672, 0.1674, 0.4826], ["Si", 0.832, 0.4996, 0.4816], ["Si", 0.0002, 0.8356, 0.4825], ["Si", 0.0004, 0.3322, 0.482], ["C", 0.1667, 0.5, 0.4702], ["C", 0.3333, 0.8333, 0.4702], ["C", 0.1667, 1.0, 0.4702], ["C", 0.3333, 0.3333, 0.4702], ["C", 0.5, 0.6667, 0.4702], ["C", 0.5, 0.1667, 0.4702], ["C", 0.6667, 0.5, 0.4702], ["C", 0.8333, 0.8333, 0.4702], ["C", 0.6667, 1.0, 0.4702], ["C", 0.8333, 0.3333, 0.4702], ["C", 0.0, 0.6667, 0.4702], ["C", 0.0, 0.1667, 0.4702], ["Si", 0.1667, 0.5, 0.4335], ["Si", 0.3333, 0.8333, 0.4335], ["Si", 0.1667, 1.0, 0.4335], ["Si", 0.3333, 0.3333, 0.4335], ["Si", 0.5, 0.6667, 0.4335], ["Si", 0.5, 0.1667, 0.4335], ["Si", 0.6667, 0.5, 0.4335], ["Si", 0.8333, 0.8333, 0.4335], ["Si", 0.6667, 1.0, 0.4335], ["Si", 0.8333, 0.3333, 0.4335], ["Si", 0.0, 0.6667, 0.4335], ["Si", 0.0, 0.1667, 0.4335], ["C", 0.1667, 0.6667, 0.4213], ["C", 0.3333, 0.0, 0.4213], ["C", 0.1667, 0.1667, 0.4213], ["C", 0.3333, 0.5, 0.4213], ["C", 0.5, 0.8333, 0.4213], ["C", 0.5, 0.3333, 0.4213], ["C", 0.6667, 0.6667, 0.4213], ["C", 0.8333, 0.0, 0.4213], ["C", 0.6667, 0.1667, 0.4213], ["C", 0.8333, 0.5, 0.4213], ["C", 0.0, 0.8333, 0.4213], ["C", 0.0, 0.3333, 0.4213], ["Si", 0.1667, 0.6667, 0.3847], ["Si", 0.3333, 0.0, 0.3847], ["Si", 0.1667, 0.1667, 0.3847], ["Si", 0.3333, 0.5, 0.3847], ["Si", 0.5, 0.8333, 0.3847], ["Si", 0.5, 0.3333, 0.3847], ["Si", 0.6667, 0.6667, 0.3847], ["Si", 0.8333, 0.0, 0.3847], ["Si", 0.6667, 0.1667, 0.3847], ["Si", 0.8333, 0.5, 0.3847], ["Si", 0.0, 0.8333, 0.3847], ["Si", 0.0, 0.3333, 0.3847], ["C", 1.0, 0.5, 0.3726], ["C", 0.1667, 0.8333, 0.3726], ["C", 0.0, 0.0, 0.3726], ["C", 0.1667, 0.3333, 0.3726], ["C", 0.3333, 0.6667, 0.3726], ["C", 0.3333, 0.1667, 0.3726], ["C", 0.5, 0.5, 0.3726], ["C", 0.6667, 0.8333, 0.3726], ["C", 0.5, 1.0, 0.3726], ["C", 0.6667, 0.3333, 0.3726], ["C", 0.8333, 0.6667, 0.3726], ["C", 0.8333, 0.1667, 0.3726], ["Si", 1.0, 0.5, 0.3359], ["Si", 0.1667, 0.8333, 0.3359], ["Si", 0.0, 0.0, 0.3359], ["Si", 0.1667, 0.3333, 0.3359], ["Si", 0.3333, 0.6667, 0.3359], ["Si", 0.3333, 0.1667, 0.3359], ["Si", 0.5, 0.5, 0.3359], ["Si", 0.6667, 0.8333, 0.3359], ["Si", 0.5, 1.0, 0.3359], ["Si", 0.6667, 0.3333, 0.3359], ["Si", 0.8333, 0.6667, 0.3359], ["Si", 0.8333, 0.1667, 0.3359], ["C", 0.1667, 0.6667, 0.3237], ["C", 0.3333, 0.0, 0.3237], ["C", 0.1667, 0.1667, 0.3237], ["C", 0.3333, 0.5, 0.3237], ["C", 0.5, 0.8333, 0.3237], ["C", 0.5, 0.3333, 0.3237], ["C", 0.6667, 0.6667, 0.3237], ["C", 0.8333, 0.0, 0.3237], ["C", 0.6667, 0.1667, 0.3237], ["C", 0.8333, 0.5, 0.3237], ["C", 0.0, 0.8333, 0.3237], ["C", 0.0, 0.3333, 0.3237], ["H", 0.1667, 0.6667, 0.303], ["H", 0.3333, 0.0, 0.303], ["H", 0.1667, 0.1667, 0.303], ["H", 0.3333, 0.5, 0.303], ["H", 0.5, 0.8333, 0.303], ["H", 0.5, 0.3333, 0.303], ["H", 0.6667, 0.6667, 0.303], ["H", 0.8333, 0.0, 0.303], ["H", 0.6667, 0.1667, 0.303], ["H", 0.8333, 0.5, 0.303], ["H", 0.0, 0.8333, 0.303], ["H", 0.0, 0.3333, 0.303], ["Si", 0.9965, 0.4995, 0.9987], ["Si", 0.1649, 0.8332, 0.9981], ["Si", 0.001, 0.0037, 0.0002], ["Si", 0.1703, 0.339, 0.9978], ["Si", 0.3374, 0.6722, 0.9976], ["Si", 0.3294, 0.1639, 0.9984], ["Si", 0.5029, 0.5048, 0.9976], ["Si", 0.6666, 0.8346, 0.9992], ["Si", 0.4976, 0.0005, 0.9994], ["Si", 0.6648, 0.333, 0.0061], ["Si", 0.8302, 0.6681, 0.9996], ["Si", 0.8332, 0.1676, 0.9986], ["C", 0.1653, 0.6663, 0.0108], ["C", 0.3308, 0.9997, 0.0117], ["C", 0.1683, 0.1714, 0.0117], ["C", 0.3363, 0.5036, 0.0108], ["C", 0.5007, 0.8362, 0.012], ["C", 0.4973, 0.334, 0.0113], ["C", 0.6655, 0.6673, 0.012], ["C", 0.8329, 0.0021, 0.0121], ["C", 0.6667, 0.1669, 0.0123], ["C", 0.8323, 0.5017, 0.0123], ["C", 0.9988, 0.8335, 0.0117], ["C", 0.0005, 0.3349, 0.011], ["Si", 0.1669, 0.6667, 0.0478], ["Si", 0.3321, 0.9992, 0.0482], ["Si", 0.167, 0.1677, 0.0483], ["Si", 0.334, 0.501, 0.0478], ["Si", 0.4996, 0.8332, 0.0483], ["Si", 0.4985, 0.3335, 0.0489], ["Si", 0.6661, 0.6671, 0.0484], ["Si", 0.8333, 0.0004, 0.0484], ["Si", 0.6668, 0.1658, 0.0493], ["Si", 0.834, 0.501, 0.0493], ["Si", 0.9999, 0.8335, 0.0483], ["Si", 0.0009, 0.3336, 0.048], ["C", 0.1667, 0.5, 0.0609], ["C", 0.3333, 0.8333, 0.0609], ["C", 0.1667, 1.0, 0.0609], ["C", 0.3333, 0.3333, 0.0609], ["C", 0.5, 0.6667, 0.0609], ["C", 0.5, 0.1667, 0.0609], ["C", 0.6667, 0.5, 0.0609], ["C", 0.8333, 0.8333, 0.0609], ["C", 0.6667, 1.0, 0.0609], ["C", 0.8333, 0.3333, 0.0609], ["C", 0.0, 0.6667, 0.0609], ["C", 0.0, 0.1667, 0.0609], ["Si", 0.1667, 0.5, 0.0976], ["Si", 0.3333, 0.8333, 0.0976], ["Si", 0.1667, 1.0, 0.0976], ["Si", 0.3333, 0.3333, 0.0976], ["Si", 0.5, 0.6667, 0.0976], ["Si", 0.5, 0.1667, 0.0976], ["Si", 0.6667, 0.5, 0.0976], ["Si", 0.8333, 0.8333, 0.0976], ["Si", 0.6667, 1.0, 0.0976], ["Si", 0.8333, 0.3333, 0.0976], ["Si", 0.0, 0.6667, 0.0976], ["Si", 0.0, 0.1667, 0.0976], ["C", 0.1667, 0.6667, 0.1098], ["C", 0.3333, 0.0, 0.1098], ["C", 0.1667, 0.1667, 0.1098], ["C", 0.3333, 0.5, 0.1098], ["C", 0.5, 0.8333, 0.1098], ["C", 0.5, 0.3333, 0.1098], ["C", 0.6667, 0.6667, 0.1098], ["C", 0.8333, 0.0, 0.1098], ["C", 0.6667, 0.1667, 0.1098], ["C", 0.8333, 0.5, 0.1098], ["C", 0.0, 0.8333, 0.1098], ["C", 0.0, 0.3333, 0.1098], ["Si", 0.1667, 0.6667, 0.1464], ["Si", 0.3333, 0.0, 0.1464], ["Si", 0.1667, 0.1667, 0.1464], ["Si", 0.3333, 0.5, 0.1464], ["Si", 0.5, 0.8333, 0.1464], ["Si", 0.5, 0.3333, 0.1464], ["Si", 0.6667, 0.6667, 0.1464], ["Si", 0.8333, 0.0, 0.1464], ["Si", 0.6667, 0.1667, 0.1464], ["Si", 0.8333, 0.5, 0.1464], ["Si", 0.0, 0.8333, 0.1464], ["Si", 0.0, 0.3333, 0.1464], ["C", 1.0, 0.5, 0.1585], ["C", 0.1667, 0.8333, 0.1585], ["C", 0.0, 0.0, 0.1585], ["C", 0.1667, 0.3333, 0.1585], ["C", 0.3333, 0.6667, 0.1585], ["C", 0.3333, 0.1667, 0.1585], ["C", 0.5, 0.5, 0.1585], ["C", 0.6667, 0.8333, 0.1585], ["C", 0.5, 1.0, 0.1585], ["C", 0.6667, 0.3333, 0.1585], ["C", 0.8333, 0.6667, 0.1585], ["C", 0.8333, 0.1667, 0.1585], ["Si", 1.0, 0.5, 0.1952], ["Si", 0.1667, 0.8333, 0.1952], ["Si", 0.0, 0.0, 0.1952], ["Si", 0.1667, 0.3333, 0.1952], ["Si", 0.3333, 0.6667, 0.1952], ["Si", 0.3333, 0.1667, 0.1952], ["Si", 0.5, 0.5, 0.1952], ["Si", 0.6667, 0.8333, 0.1952], ["Si", 0.5, 1.0, 0.1952], ["Si", 0.6667, 0.3333, 0.1952], ["Si", 0.8333, 0.6667, 0.1952], ["Si", 0.8333, 0.1667, 0.1952], ["C", 0.1667, 0.6667, 0.2074], ["C", 0.3333, 0.0, 0.2074], ["C", 0.1667, 0.1667, 0.2074], ["C", 0.3333, 0.5, 0.2074], ["C", 0.5, 0.8333, 0.2074], ["C", 0.5, 0.3333, 0.2074], ["C", 0.6667, 0.6667, 0.2074], ["C", 0.8333, 0.0, 0.2074], ["C", 0.6667, 0.1667, 0.2074], ["C", 0.8333, 0.5, 0.2074], ["C", 0.0, 0.8333, 0.2074], ["C", 0.0, 0.3333, 0.2074], ["H", 0.1667, 0.6667, 0.2281], ["H", 0.3333, 0.0, 0.2281], ["H", 0.1667, 0.1667, 0.2281], ["H", 0.3333, 0.5, 0.2281], ["H", 0.5, 0.8333, 0.2281], ["H", 0.5, 0.3333, 0.2281], ["H", 0.6667, 0.6667, 0.2281], ["H", 0.8333, 0.0, 0.2281], ["H", 0.6667, 0.1667, 0.2281], ["H", 0.8333, 0.5, 0.2281], ["H", 0.0, 0.8333, 0.2281], ["H", 0.0, 0.3333, 0.2281], ["O", 0.5608, 0.3099, 0.922], ["Er", 0.8004, 0.2472, 0.8323], ["Ca", 0.4476, 0.2856, 0.5895], ["O", 0.2104, 0.7213, 0.7934], ["Er", 0.9494, 0.7168, 0.6404], ["O", 0.505, 0.4977, 0.6183], ["Er", 0.0257, 0.3568, 0.8868], ["O", 0.4941, 0.8198, 0.622], ["O", 0.6615, 0.3496, 0.5633], ["O", 0.1636, 0.5942, 0.8978], ["O", 0.153, 0.9217, 0.9113], ["Ca", 0.1527, 0.8157, 0.6957], ["O", 0.4997, 0.1314, 0.6164], ["N", 0.6813, 0.3344, 0.8526], ["Ca", 0.3612, 0.3317, 0.9397], ["Er", 0.1449, 0.604, 0.8304], ["O", 0.6612, 0.3338, 0.7267], ["Er", 0.4842, 0.25, 0.8287], ["Er", 0.0578, 0.9059, 0.8294], ["Ca", 0.2881, 0.0477, 0.6454], ["Er", 0.5221, 0.2081, 0.6946], ["O", 0.1954, 0.365, 0.5629], ["Ca", 0.9442, 0.374, 0.6448], ["O", 0.7325, 0.9111, 0.6677], ["O", 0.0838, 0.2955, 0.6663], ["O", 0.3037, 0.1381, 0.5623], ["Ca", 0.7127, 0.228, 0.5913], ["O", 0.3527, 0.7596, 0.8474], ["O", 0.0073, 0.6888, 0.8406], ["Ca", 0.1622, 0.54, 0.9432], ["O", 0.0478, 0.9067, 0.6682], ["Ca", 0.1751, 0.4777, 0.6951], ["Ca", 0.0425, 0.5757, 0.7671], ["Ca", 0.6496, 0.6848, 0.9362], ["O", 0.9731, 0.4928, 0.9673], ["O", 0.8238, 0.657, 0.968], ["Ca", 0.1684, 0.0864, 0.8832], ["N", 0.9547, 0.915, 0.8633], ["Er", 0.2895, 0.3699, 0.6454], ["O", 0.7177, 0.29, 0.6708], ["Ca", 0.6347, 0.4031, 0.6433], ["O", 0.8513, 0.9478, 0.9223], ["Ca", 0.8364, 0.8041, 0.6946], ["Er", 0.7777, 0.4518, 0.9415], ["O", 0.007, 0.0096, 0.9689], ["Ca", 0.7723, 0.9541, 0.5899], ["O", 0.7405, 0.6207, 0.665], ["O", 0.5301, 0.0305, 0.5625], ["O", 0.8844, 0.6638, 0.5618], ["Er", 0.7803, 0.9284, 0.8836], ["Ca", 0.6665, 0.3166, 0.7743], ["Ca", 0.0023, 0.723, 0.8857], ["O", 0.8809, 0.4363, 0.7973], ["O", 0.5021, 0.9932, 0.9067], ["Ca", 0.3888, 0.9201, 0.8166], ["O", 0.4929, 0.4752, 0.5627], ["O", 0.4175, 0.2769, 0.6656], ["O", 0.148, 0.269, 0.9061], ["Er", 0.8637, 0.4859, 0.7058], ["O", 0.1613, 0.8375, 0.9664], ["O", 0.9802, 0.0141, 0.564], ["Ca", 0.9937, 0.1653, 0.9425], ["O", 0.5048, 0.0118, 0.9684], ["O", 0.3791, 0.5843, 0.6657], ["N", 0.2925, 0.6834, 0.5657], ["Er", 0.3807, 0.567, 0.5856], ["O", 0.5678, 0.7486, 0.8986], ["Ca", 0.6497, 0.9842, 0.9424], ["O", 0.5867, 0.14, 0.8066], ["O", 0.5826, 0.4172, 0.8001], ["O", 0.3929, 0.9854, 0.6792], ["Er", 0.3875, 0.7743, 0.8885], ["Ca", 0.1164, 0.9722, 0.5894], ["Er", 0.6043, 0.7113, 0.6462], ["O", 0.1835, 0.4757, 0.6157], ["O", 0.8325, 0.8133, 0.618], ["Ca", 0.3527, 0.0099, 0.9397], ["O", 0.666, 0.8293, 0.9681], ["Ca", 0.7809, 0.538, 0.8252], ["O", 0.1747, 0.3475, 0.9658], ["Er", 0.3896, 0.897, 0.5921], ["O", 0.8359, 0.1535, 0.6215], ["O", 0.8409, 0.6431, 0.9181], ["Er", 0.6468, 0.2196, 0.8924], ["Er", 0.0589, 0.6322, 0.5844], ["O", 0.513, 0.5022, 0.966], ["O", 0.1719, 0.8441, 0.5622], ["O", 0.1795, 0.1634, 0.6198], ["Ca", 0.7061, 0.6209, 0.587], ["O", 0.0324, 0.3842, 0.8447], ["N", 0.6174, 0.7727, 0.5663], ["Ca", 0.0483, 0.2462, 0.5933], ["O", 0.3301, 0.1654, 0.9671], ["O", 0.8571, 0.5023, 0.616], ["Ca", 0.2658, 0.6837, 0.6428], ["O", 0.0404, 0.4896, 0.7261], ["Er", 0.9884, 0.8435, 0.9424], ["Ca", 0.6208, 0.0387, 0.6497], ["O", 0.3425, 0.6794, 0.9664], ["O", 0.8549, 0.3402, 0.9138], ["O", 0.848, 0.1824, 0.564], ["N", 0.2772, 0.0478, 0.8385], ["O", 0.7934, 0.1371, 0.8704], ["N", 0.164, 0.8018, 0.6154], ["Ca", 0.9566, 0.0562, 0.6494], ["O", 0.9423, 0.707, 0.717], ["O", 0.8225, 0.1643, 0.9673], ["O", 0.0603, 0.5978, 0.6708]]}, "structure_after_r2scan": {"lattice_angstrom": [[9.228, 5.328, 0.0], [-9.228, 5.328, 0.0], [0.0, 0.0, 51.599]], "sites_fractional": [["Si", 0.9989, 0.4973, 0.523], ["Si", 0.1702, 0.8401, 0.5305], ["Si", 0.9942, 0.0028, 0.5325], ["Si", 0.1765, 0.3396, 0.5317], ["Si", 0.3272, 0.6712, 0.5338], ["Si", 0.3266, 0.1602, 0.5312], ["Si", 0.5007, 0.4945, 0.5312], ["Si", 0.6513, 0.8154, 0.5351], ["Si", 0.5064, 0.0049, 0.5316], ["Si", 0.6638, 0.3327, 0.532], ["Si", 0.8473, 0.669, 0.5313], ["Si", 0.8339, 0.1651, 0.5325], ["C", 0.1635, 0.6682, 0.5185], ["C", 0.3373, 0.0008, 0.5186], ["C", 0.1636, 0.1674, 0.5193], ["C", 0.3382, 0.507, 0.5197], ["C", 0.4964, 0.8324, 0.5201], ["C", 0.4963, 0.3277, 0.519], ["C", 0.6717, 0.6617, 0.5203], ["C", 0.8248, 0.9941, 0.5206], ["C", 0.6715, 0.1709, 0.5194], ["C", 0.8315, 0.4969, 0.5182], ["C", 0.0036, 0.8401, 0.5191], ["C", 0.0034, 0.3317, 0.5195], ["Si", 0.1672, 0.6678, 0.4814], ["Si", 0.3342, 0.0004, 0.4824], ["Si", 0.1662, 0.1668, 0.4827], ["Si", 0.3352, 0.502, 0.4829], ["Si", 0.4997, 0.8327, 0.4833], ["Si", 0.4989, 0.3315, 0.4825], ["Si", 0.668, 0.6665, 0.4832], ["Si", 0.8302, 0.9977, 0.4835], ["Si", 0.6671, 0.1667, 0.4827], ["Si", 0.8317, 0.4991, 0.4813], ["Si", 0.0004, 0.8356, 0.4825], ["Si", 0.0004, 0.3319, 0.4817], ["C", 0.1667, 0.5, 0.4702], ["C", 0.3333, 0.8333, 0.4702], ["C", 0.1667, 1.0, 0.4702], ["C", 0.3333, 0.3333, 0.4702], ["C", 0.5, 0.6667, 0.4702], ["C", 0.5, 0.1667, 0.4702], ["C", 0.6667, 0.5, 0.4702], ["C", 0.8333, 0.8333, 0.4702], ["C", 0.6667, 1.0, 0.4702], ["C", 0.8333, 0.3333, 0.4702], ["C", 0.0, 0.6667, 0.4702], ["C", 0.0, 0.1667, 0.4702], ["Si", 0.1667, 0.5, 0.4335], ["Si", 0.3333, 0.8333, 0.4335], ["Si", 0.1667, 1.0, 0.4335], ["Si", 0.3333, 0.3333, 0.4335], ["Si", 0.5, 0.6667, 0.4335], ["Si", 0.5, 0.1667, 0.4335], ["Si", 0.6667, 0.5, 0.4335], ["Si", 0.8333, 0.8333, 0.4335], ["Si", 0.6667, 1.0, 0.4335], ["Si", 0.8333, 0.3333, 0.4335], ["Si", 0.0, 0.6667, 0.4335], ["Si", 0.0, 0.1667, 0.4335], ["C", 0.1667, 0.6667, 0.4213], ["C", 0.3333, 0.0, 0.4213], ["C", 0.1667, 0.1667, 0.4213], ["C", 0.3333, 0.5, 0.4213], ["C", 0.5, 0.8333, 0.4213], ["C", 0.5, 0.3333, 0.4213], ["C", 0.6667, 0.6667, 0.4213], ["C", 0.8333, 0.0, 0.4213], ["C", 0.6667, 0.1667, 0.4213], ["C", 0.8333, 0.5, 0.4213], ["C", 0.0, 0.8333, 0.4213], ["C", 0.0, 0.3333, 0.4213], ["Si", 0.1667, 0.6667, 0.3847], ["Si", 0.3333, 0.0, 0.3847], ["Si", 0.1667, 0.1667, 0.3847], ["Si", 0.3333, 0.5, 0.3847], ["Si", 0.5, 0.8333, 0.3847], ["Si", 0.5, 0.3333, 0.3847], ["Si", 0.6667, 0.6667, 0.3847], ["Si", 0.8333, 0.0, 0.3847], ["Si", 0.6667, 0.1667, 0.3847], ["Si", 0.8333, 0.5, 0.3847], ["Si", 0.0, 0.8333, 0.3847], ["Si", 0.0, 0.3333, 0.3847], ["C", 1.0, 0.5, 0.3726], ["C", 0.1667, 0.8333, 0.3726], ["C", 0.0, 0.0, 0.3726], ["C", 0.1667, 0.3333, 0.3726], ["C", 0.3333, 0.6667, 0.3726], ["C", 0.3333, 0.1667, 0.3726], ["C", 0.5, 0.5, 0.3726], ["C", 0.6667, 0.8333, 0.3726], ["C", 0.5, 1.0, 0.3726], ["C", 0.6667, 0.3333, 0.3726], ["C", 0.8333, 0.6667, 0.3726], ["C", 0.8333, 0.1667, 0.3726], ["Si", 1.0, 0.5, 0.3359], ["Si", 0.1667, 0.8333, 0.3359], ["Si", 0.0, 0.0, 0.3359], ["Si", 0.1667, 0.3333, 0.3359], ["Si", 0.3333, 0.6667, 0.3359], ["Si", 0.3333, 0.1667, 0.3359], ["Si", 0.5, 0.5, 0.3359], ["Si", 0.6667, 0.8333, 0.3359], ["Si", 0.5, 1.0, 0.3359], ["Si", 0.6667, 0.3333, 0.3359], ["Si", 0.8333, 0.6667, 0.3359], ["Si", 0.8333, 0.1667, 0.3359], ["C", 0.1667, 0.6667, 0.3237], ["C", 0.3333, 0.0, 0.3237], ["C", 0.1667, 0.1667, 0.3237], ["C", 0.3333, 0.5, 0.3237], ["C", 0.5, 0.8333, 0.3237], ["C", 0.5, 0.3333, 0.3237], ["C", 0.6667, 0.6667, 0.3237], ["C", 0.8333, 0.0, 0.3237], ["C", 0.6667, 0.1667, 0.3237], ["C", 0.8333, 0.5, 0.3237], ["C", 0.0, 0.8333, 0.3237], ["C", 0.0, 0.3333, 0.3237], ["H", 0.1667, 0.6667, 0.303], ["H", 0.3333, 0.0, 0.303], ["H", 0.1667, 0.1667, 0.303], ["H", 0.3333, 0.5, 0.303], ["H", 0.5, 0.8333, 0.303], ["H", 0.5, 0.3333, 0.303], ["H", 0.6667, 0.6667, 0.303], ["H", 0.8333, 0.0, 0.303], ["H", 0.6667, 0.1667, 0.303], ["H", 0.8333, 0.5, 0.303], ["H", 0.0, 0.8333, 0.303], ["H", 0.0, 0.3333, 0.303], ["Si", 0.9973, 0.498, 0.999], ["Si", 0.1649, 0.8318, 0.9986], ["Si", 0.0006, 0.0012, 0.0005], ["Si", 0.1699, 0.3366, 0.9983], ["Si", 0.3362, 0.67, 0.9979], ["Si", 0.3297, 0.1622, 0.9989], ["Si", 0.5024, 0.5034, 0.9982], ["Si", 0.6663, 0.8328, 0.9997], ["Si", 0.4979, 0.9985, 0.9999], ["Si", 0.664, 0.331, 0.0075], ["Si", 0.8302, 0.6671, 0.9997], ["Si", 0.8338, 0.1661, 0.999], ["C", 0.1652, 0.6652, 0.0109], ["C", 0.3312, 0.9983, 0.0119], ["C", 0.168, 0.1692, 0.0118], ["C", 0.3357, 0.502, 0.011], ["C", 0.5002, 0.834, 0.0121], ["C", 0.4971, 0.3326, 0.0115], ["C", 0.6658, 0.666, 0.0121], ["C", 0.833, 0.0005, 0.0121], ["C", 0.6668, 0.1655, 0.0124], ["C", 0.8321, 0.5001, 0.0121], ["C", 0.9987, 0.8319, 0.0119], ["C", 0.0006, 0.3335, 0.0112], ["Si", 0.167, 0.6663, 0.0479], ["Si", 0.3319, 0.9987, 0.0483], ["Si", 0.1668, 0.1671, 0.0483], ["Si", 0.3339, 0.5009, 0.0478], ["Si", 0.4993, 0.8327, 0.0483], ["Si", 0.4984, 0.3332, 0.0491], ["Si", 0.6662, 0.667, 0.0485], ["Si", 0.8335, 0.0002, 0.0484], ["Si", 0.6669, 0.1656, 0.0495], ["Si", 0.8339, 0.5007, 0.0495], ["Si", 0.9997, 0.8332, 0.0484], ["Si", 0.001, 0.3333, 0.0481], ["C", 0.1667, 0.5, 0.0609], ["C", 0.3333, 0.8333, 0.0609], ["C", 0.1667, 1.0, 0.0609], ["C", 0.3333, 0.3333, 0.0609], ["C", 0.5, 0.6667, 0.0609], ["C", 0.5, 0.1667, 0.0609], ["C", 0.6667, 0.5, 0.0609], ["C", 0.8333, 0.8333, 0.0609], ["C", 0.6667, 1.0, 0.0609], ["C", 0.8333, 0.3333, 0.0609], ["C", 0.0, 0.6667, 0.0609], ["C", 0.0, 0.1667, 0.0609], ["Si", 0.1667, 0.5, 0.0976], ["Si", 0.3333, 0.8333, 0.0976], ["Si", 0.1667, 1.0, 0.0976], ["Si", 0.3333, 0.3333, 0.0976], ["Si", 0.5, 0.6667, 0.0976], ["Si", 0.5, 0.1667, 0.0976], ["Si", 0.6667, 0.5, 0.0976], ["Si", 0.8333, 0.8333, 0.0976], ["Si", 0.6667, 1.0, 0.0976], ["Si", 0.8333, 0.3333, 0.0976], ["Si", 0.0, 0.6667, 0.0976], ["Si", 0.0, 0.1667, 0.0976], ["C", 0.1667, 0.6667, 0.1098], ["C", 0.3333, 0.0, 0.1098], ["C", 0.1667, 0.1667, 0.1098], ["C", 0.3333, 0.5, 0.1098], ["C", 0.5, 0.8333, 0.1098], ["C", 0.5, 0.3333, 0.1098], ["C", 0.6667, 0.6667, 0.1098], ["C", 0.8333, 0.0, 0.1098], ["C", 0.6667, 0.1667, 0.1098], ["C", 0.8333, 0.5, 0.1098], ["C", 0.0, 0.8333, 0.1098], ["C", 0.0, 0.3333, 0.1098], ["Si", 0.1667, 0.6667, 0.1464], ["Si", 0.3333, 0.0, 0.1464], ["Si", 0.1667, 0.1667, 0.1464], ["Si", 0.3333, 0.5, 0.1464], ["Si", 0.5, 0.8333, 0.1464], ["Si", 0.5, 0.3333, 0.1464], ["Si", 0.6667, 0.6667, 0.1464], ["Si", 0.8333, 0.0, 0.1464], ["Si", 0.6667, 0.1667, 0.1464], ["Si", 0.8333, 0.5, 0.1464], ["Si", 0.0, 0.8333, 0.1464], ["Si", 0.0, 0.3333, 0.1464], ["C", 1.0, 0.5, 0.1585], ["C", 0.1667, 0.8333, 0.1585], ["C", 0.0, 0.0, 0.1585], ["C", 0.1667, 0.3333, 0.1585], ["C", 0.3333, 0.6667, 0.1585], ["C", 0.3333, 0.1667, 0.1585], ["C", 0.5, 0.5, 0.1585], ["C", 0.6667, 0.8333, 0.1585], ["C", 0.5, 1.0, 0.1585], ["C", 0.6667, 0.3333, 0.1585], ["C", 0.8333, 0.6667, 0.1585], ["C", 0.8333, 0.1667, 0.1585], ["Si", 1.0, 0.5, 0.1952], ["Si", 0.1667, 0.8333, 0.1952], ["Si", 0.0, 0.0, 0.1952], ["Si", 0.1667, 0.3333, 0.1952], ["Si", 0.3333, 0.6667, 0.1952], ["Si", 0.3333, 0.1667, 0.1952], ["Si", 0.5, 0.5, 0.1952], ["Si", 0.6667, 0.8333, 0.1952], ["Si", 0.5, 1.0, 0.1952], ["Si", 0.6667, 0.3333, 0.1952], ["Si", 0.8333, 0.6667, 0.1952], ["Si", 0.8333, 0.1667, 0.1952], ["C", 0.1667, 0.6667, 0.2074], ["C", 0.3333, 0.0, 0.2074], ["C", 0.1667, 0.1667, 0.2074], ["C", 0.3333, 0.5, 0.2074], ["C", 0.5, 0.8333, 0.2074], ["C", 0.5, 0.3333, 0.2074], ["C", 0.6667, 0.6667, 0.2074], ["C", 0.8333, 0.0, 0.2074], ["C", 0.6667, 0.1667, 0.2074], ["C", 0.8333, 0.5, 0.2074], ["C", 0.0, 0.8333, 0.2074], ["C", 0.0, 0.3333, 0.2074], ["H", 0.1667, 0.6667, 0.2281], ["H", 0.3333, 0.0, 0.2281], ["H", 0.1667, 0.1667, 0.2281], ["H", 0.3333, 0.5, 0.2281], ["H", 0.5, 0.8333, 0.2281], ["H", 0.5, 0.3333, 0.2281], ["H", 0.6667, 0.6667, 0.2281], ["H", 0.8333, 0.0, 0.2281], ["H", 0.6667, 0.1667, 0.2281], ["H", 0.8333, 0.5, 0.2281], ["H", 0.0, 0.8333, 0.2281], ["H", 0.0, 0.3333, 0.2281], ["O", 0.5782, 0.3101, 0.9233], ["Er", 0.8039, 0.2305, 0.8344], ["Ca", 0.4579, 0.2789, 0.5886], ["O", 0.2176, 0.6824, 0.7973], ["Er", 0.9485, 0.7082, 0.6377], ["O", 0.5088, 0.4858, 0.618], ["Er", 0.0287, 0.349, 0.8876], ["O", 0.4954, 0.8052, 0.6224], ["O", 0.6664, 0.3472, 0.5636], ["O", 0.1716, 0.5894, 0.8964], ["O", 0.1573, 0.9215, 0.9125], ["Ca", 0.155, 0.7955, 0.6935], ["O", 0.5049, 0.1177, 0.6167], ["N", 0.6831, 0.3142, 0.8539], ["Ca", 0.3652, 0.3292, 0.9405], ["Er", 0.1551, 0.597, 0.8354], ["O", 0.6711, 0.3142, 0.7266], ["Er", 0.4912, 0.2254, 0.829], ["Er", 0.0582, 0.8932, 0.8305], ["Ca", 0.2978, 0.036, 0.6448], ["Er", 0.5346, 0.1987, 0.6936], ["O", 0.195, 0.3608, 0.563], ["Ca", 0.9517, 0.3607, 0.645], ["O", 0.7343, 0.8919, 0.6669], ["O", 0.0944, 0.2799, 0.6666], ["O", 0.3041, 0.1383, 0.5624], ["Ca", 0.7158, 0.2188, 0.5909], ["O", 0.3653, 0.7552, 0.8496], ["O", 0.0138, 0.6808, 0.8415], ["Ca", 0.1623, 0.5308, 0.9434], ["O", 0.0489, 0.8852, 0.6668], ["Ca", 0.1848, 0.4605, 0.6952], ["Ca", 0.0594, 0.5228, 0.771], ["Ca", 0.6558, 0.6819, 0.9377], ["O", 0.9754, 0.4913, 0.9675], ["O", 0.8257, 0.6555, 0.968], ["Ca", 0.1725, 0.0829, 0.8838], ["N", 0.9606, 0.9088, 0.8642], ["Er", 0.2971, 0.356, 0.645], ["O", 0.7291, 0.2817, 0.6712], ["Ca", 0.6424, 0.391, 0.6425], ["O", 0.857, 0.9405, 0.9227], ["Ca", 0.8363, 0.7792, 0.6925], ["Er", 0.7919, 0.4554, 0.9409], ["O", 0.0066, 0.0039, 0.9692], ["Ca", 0.7795, 0.9481, 0.5896], ["O", 0.7441, 0.6095, 0.6618], ["O", 0.5263, 0.0264, 0.5631], ["O", 0.8888, 0.6601, 0.5619], ["Er", 0.7865, 0.9211, 0.8847], ["Ca", 0.6706, 0.2939, 0.7748], ["Ca", 0.0148, 0.7236, 0.8866], ["O", 0.8777, 0.4026, 0.7988], ["O", 0.5069, 0.9897, 0.9074], ["Ca", 0.3905, 0.8974, 0.8169], ["O", 0.4924, 0.4702, 0.5628], ["O", 0.4279, 0.2667, 0.6656], ["O", 0.1511, 0.2652, 0.9068], ["Er", 0.8769, 0.4633, 0.7066], ["O", 0.1608, 0.8358, 0.9669], ["O", 0.9841, 0.0088, 0.5644], ["Ca", 0.9951, 0.1599, 0.9432], ["O", 0.5078, 0.0097, 0.9689], ["O", 0.3886, 0.569, 0.6652], ["N", 0.2882, 0.6709, 0.5665], ["Er", 0.3746, 0.5504, 0.5852], ["O", 0.5741, 0.7468, 0.8997], ["Ca", 0.6515, 0.9811, 0.9433], ["O", 0.5918, 0.1177, 0.8087], ["O", 0.5881, 0.3939, 0.8014], ["O", 0.4032, 0.9782, 0.6795], ["Er", 0.3967, 0.7728, 0.8899], ["Ca", 0.127, 0.9705, 0.5887], ["Er", 0.6043, 0.6953, 0.6451], ["O", 0.197, 0.456, 0.6167], ["O", 0.8374, 0.8031, 0.6169], ["Ca", 0.3531, 0.0041, 0.9409], ["O", 0.6662, 0.8269, 0.9685], ["Ca", 0.7871, 0.5172, 0.8261], ["O", 0.1748, 0.3433, 0.9663], ["Er", 0.3956, 0.8802, 0.5918], ["O", 0.8409, 0.1404, 0.6218], ["O", 0.8557, 0.6425, 0.9184], ["Er", 0.6565, 0.2146, 0.8941], ["Er", 0.0637, 0.6337, 0.5831], ["O", 0.5127, 0.4998, 0.9666], ["O", 0.1778, 0.8407, 0.5621], ["O", 0.1842, 0.1501, 0.6206], ["Ca", 0.7037, 0.6165, 0.5855], ["O", 0.0326, 0.3749, 0.8462], ["N", 0.6148, 0.7697, 0.567], ["Ca", 0.053, 0.2344, 0.5931], ["O", 0.3332, 0.1636, 0.9675], ["O", 0.87, 0.4926, 0.6161], ["Ca", 0.268, 0.6622, 0.6421], ["O", 0.0453, 0.4613, 0.7279], ["Er", 0.9927, 0.8411, 0.943], ["Ca", 0.6247, 0.0212, 0.6493], ["O", 0.3382, 0.6749, 0.9666], ["O", 0.8664, 0.3405, 0.9145], ["O", 0.8525, 0.1786, 0.5642], ["N", 0.278, 0.0303, 0.839], ["O", 0.8048, 0.1312, 0.8732], ["N", 0.1697, 0.7903, 0.6151], ["Ca", 0.9627, 0.0425, 0.6492], ["O", 0.9436, 0.6822, 0.7142], ["O", 0.8242, 0.1619, 0.9676], ["O", 0.0728, 0.5723, 0.6726]]}, "definitions": "The barrier for holes is the channel's valence edge less the insulator's, and that for electrons is the insulator's conduction edge less the channel's. By our own rule, the glass's valence edge passes over one filled level for every 20 anions, which in oxides usually puts it 0.2 to 0.7 eV under the highest, and with nitrogen can put it further. Its conduction edge passes over up to as many empty levels that are spread over fewer than ten atoms.", "run_times": ["r²SCAN and HSE06 on the channel's crystal in our DFT code (8 atoms): 8 s on 16 vCPUs (Intel Xeon).", "melt, quench and vibrations of the glass with PET-MAD, 6 runs (107 atoms): 1,813 to 2,863 s each on 4 vCPUs (AMD EPYC).", "r²SCAN relaxation of the glass in our DFT code, 6 runs (107 atoms): 202 to 1,010 s each on 16 vCPUs (Intel Xeon).", "levels of the glass in our DFT code, once with HSE06 and twice with dielectric-dependent PBE0, 6 runs (107 atoms): 439 to 686 s each on 16 vCPUs (AMD EPYC, Intel Xeon).", "melt and quench of the insulator on the channel with PET-MAD, 10 runs (276 atoms): 507 to 1,521 s each on 16 vCPUs (AMD EPYC, Intel Xeon).", "r²SCAN relaxation of the stack in our DFT code, 10 runs (372 atoms): 309 to 930 s each on 16 vCPUs (AMD EPYC, Intel Xeon)."]}